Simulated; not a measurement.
{"material": "amorphous Hf₅₇Zr₃₇Sc₆ oxide", "family": "amorphous high-κ oxides", "design": {"base": "Hf", "second": "Zr", "second_percent": 37, "third": "Sc", "third_percent": 6, "fourth": null, "fourth_percent": 0, "nitrogen": 0}, "nominal_atomic_percent": {"Hf": 19.19, "O": 66.33, "Sc": 2.02, "Zr": 12.46}, "method": "One cell of this glass, which learned potentials quenched from the melt and DFT then relaxed. One cell's values scatter about the glass's. Springs kept the hot anions from pairing. So fast a quench leaves more disorder than a real glass has, and the composition may really crystallise or unmix. VASP then calculated the cells in r²SCAN+rVV10 at one k-point, without spin. A cell counts as relaxed if no force is over 0.15 eV/Å. A learned potential proposes how the ions follow a strain or a field, and directions in which it slides are pinned. That can leave one cell's modulus a fifth too high. The moduli are Voigt's averages, an upper bound. Neighbours are counted within 1.32 times the cation's usual distance to its three nearest anions, and their means are over the cations. The mean bond length averages each kind of bond's median. The formation energy is from the elements' crystals and molecules, whose runs had their own cutoff and k-meshes, with no correction. The electrons' responses are plain r²SCAN's. The spectrum is of independent electrons on a finer mesh, with the empty bands raised by HSE06's shift. Tauc's line is fitted where α is 30,000 to 200,000 per cm, and no gap is given where it ends well below the cells' lowest transitions. The index is at 633 nm, from ε∞ in a finite field, with that spectrum's dispersion.", "check_against_measurements": {"summary": "Against measurements on dense films and bulk glasses of oxides and oxynitrides, this method's mean error, and its root-mean-square error in a change, were: density 1% low and 5% (45 cases); Young's modulus 18% low and 21% (29 cases); index 1% high and 3% (34 cases); dielectric constant κ 3% low and 37% (76 cases); Tauc gap 13% low and 23% (31 cases, and 1 with no value). Over amorphous materials of all sorts, they were 1% high and 2% for 50 bond lengths, and 1% high and 13% for 53 coordination numbers. No formation energy or thermal conductivity was compared.", "properties": {"density": {"bar": "met", "least_change_taken_as_resolved": "12%"}, "Young's modulus": {"bar": "missed, with an error in a change of 21% (23% among films), against a bar of 11% and 64% for predicting no change", "least_change_taken_as_resolved": "26%"}, "refractive index": {"bar": "missed, with an error in a change of 4.1% among films, against a bar of 3.5% and 19% for predicting no change", "least_change_taken_as_resolved": "7%"}, "dielectric constant κ": {"bar": "missed, with an error in a change of 37% (45% among films), against a bar of 15% and 90% for predicting no change", "least_change_taken_as_resolved": "57%"}, "Tauc gap": {"bar": "missed, with an error in a change of 23%, against a bar of 9% and 39% for predicting no change", "least_change_taken_as_resolved": "26%"}, "mean bond length": {"bar": "missed, with an error in a change of 2.7% among films, against a bar of 2% and 22% for predicting no change", "least_change_taken_as_resolved": "4%"}, "mean coordination number": {"bar": "missed, with an error in a change of 13% (15% among films), against a bar of 10% and 69% for predicting no change", "least_change_taken_as_resolved": "17%"}}}, "known_limit": "In the comparison with measurements, five of nine films with much La or Zr had a calculated κ of 1.6 to 1.8 times the measured one, though two of LaLuO₃ had a third too little. So a rise in κ that comes from adding either may not be real.", "atoms_in_the_cell": {"Hf": 19, "O": 65, "Sc": 2, "Zr": 12}, "density_g_per_cm3": 7.342, "youngs_modulus_gpa": 119.701, "mean_coordination": 6.182, "mean_bond_length_angstrom": 2.105, "formation_energy_ev_per_atom": -3.689, "static_dielectric_constant": 18.161, "refractive_index": 2.078, "tauc_gap_ev": 5.482, "bulk_modulus_gpa": 106.456, "shear_modulus_gpa": 45.597, "electronic_dielectric_constant": 4.186, "hse06_gap_between_levels_at_gamma_ev": 5.231, "failures": [], "structure_from_the_learned_potential": {"cubic_cell_side_angstrom": 10.833, "positions_angstrom": {"Hf": [[1.39, 9.323, 6.579], [2.124, 6.819, 8.974], [5.402, 9.357, 5.215], [1.378, 7.722, 2.017], [9.037, 5.781, 3.353], [10.305, 1.367, 6.338], [6.772, 6.386, 5.939], [2.028, 2.737, 8.33], [3.539, 10.249, 1.417], [0.025, 5.096, 10.553], [3.303, 4.914, 0.501], [1.274, 1.993, 1.382], [10.16, 10.03, 1.589], [6.611, 8.325, 8.584], [8.155, 5.14, 8.869], [6.985, 3.197, 4.21], [4.392, 10.769, 8.429], [4.29, 3.221, 5.51], [3.239, 6.448, 5.364]], "O": [[5.28, 9.184, 1.526], [9.487, 10.821, 3.402], [8.682, 8.07, 9.0], [4.764, 10.556, 3.688], [2.603, 0.693, 8.03], [7.314, 10.243, 8.546], [10.545, 8.237, 0.637], [9.04, 1.464, 8.073], [4.744, 8.886, 8.931], [6.832, 8.354, 6.512], [1.852, 4.425, 9.493], [0.549, 2.608, 3.265], [1.645, 6.302, 0.229], [7.874, 2.23, 0.041], [5.473, 10.736, 6.664], [2.792, 1.126, 2.43], [9.699, 3.882, 9.125], [4.449, 6.016, 1.545], [2.252, 3.803, 1.774], [2.729, 4.533, 4.988], [6.294, 2.521, 5.99], [3.406, 0.036, 10.295], [4.008, 6.209, 9.773], [10.632, 5.268, 4.798], [1.846, 8.782, 8.548], [2.376, 9.32, 2.94], [1.464, 7.361, 5.943], [8.801, 7.19, 4.931], [7.318, 5.179, 4.458], [10.831, 5.728, 2.161], [3.215, 6.198, 7.423], [3.798, 3.328, 7.602], [3.249, 9.482, 5.738], [0.798, 10.818, 5.26], [10.686, 3.409, 0.605], [10.58, 8.604, 3.16], [10.114, 1.246, 1.293], [6.614, 7.51, 10.468], [8.584, 5.607, 6.975], [8.585, 3.858, 2.819], [8.079, 6.962, 2.155], [3.125, 1.684, 5.394], [8.98, 5.849, 10.572], [8.736, 10.66, 6.219], [5.144, 5.092, 6.213], [6.412, 6.301, 8.047], [7.15, 9.484, 4.077], [10.192, 8.599, 6.565], [9.081, 2.333, 5.09], [1.267, 10.647, 0.918], [1.134, 1.79, 9.979], [5.7, 1.38, 8.832], [0.668, 2.798, 6.98], [2.847, 8.438, 0.607], [5.137, 3.385, 3.731], [0.296, 10.705, 7.764], [5.011, 7.36, 4.978], [2.241, 6.504, 3.432], [7.318, 1.541, 3.04], [4.386, 3.574, 10.347], [5.383, 0.907, 1.089], [0.267, 6.276, 8.396], [10.057, 10.6, 10.043], [8.163, 9.718, 1.214], [6.598, 3.971, 9.093]], "Sc": [[4.759, 7.582, 0.445], [7.107, 1.057, 7.196]], "Zr": [[9.268, 9.862, 8.236], [5.927, 2.268, 10.568], [8.469, 7.739, 0.424], [9.628, 2.008, 10.081], [9.131, 9.245, 4.684], [9.404, 2.041, 3.063], [1.411, 10.557, 9.67], [4.824, 4.918, 8.37], [1.27, 4.634, 3.476], [2.71, 0.169, 4.256], [10.354, 6.513, 6.411], [6.595, 10.571, 2.342]]}}, "structure_relaxed_by_dft": {"cubic_cell_side_angstrom": 10.83, "positions_angstrom": {"Hf": [[1.386, 9.321, 6.565], [2.143, 6.848, 9.006], [5.408, 9.356, 5.215], [1.376, 7.705, 2.023], [9.043, 5.779, 3.364], [10.305, 1.363, 6.336], [6.761, 6.383, 5.943], [2.026, 2.742, 8.335], [3.533, 10.245, 1.384], [0.022, 5.104, 10.545], [3.292, 4.9, 0.504], [1.275, 1.997, 1.375], [10.159, 10.025, 1.574], [6.607, 8.321, 8.577], [8.142, 5.161, 8.88], [6.992, 3.192, 4.209], [4.372, 10.761, 8.399], [4.291, 3.214, 5.515], [3.243, 6.441, 5.376]], "O": [[5.28, 9.184, 1.503], [9.474, 10.818, 3.385], [8.676, 8.049, 8.986], [4.768, 10.547, 3.681], [2.587, 0.715, 8.02], [7.312, 10.233, 8.55], [10.542, 8.228, 0.637], [9.044, 1.469, 8.07], [4.737, 8.882, 8.909], [6.837, 8.355, 6.509], [1.862, 4.429, 9.501], [0.547, 2.597, 3.26], [1.648, 6.291, 0.246], [7.873, 2.221, 0.041], [5.49, 10.739, 6.658], [2.796, 1.121, 2.416], [9.688, 3.899, 9.125], [4.447, 5.997, 1.56], [2.247, 3.794, 1.786], [2.723, 4.528, 5.011], [6.285, 2.522, 5.997], [3.398, 0.045, 10.269], [4.007, 6.203, 9.79], [10.625, 5.255, 4.808], [1.859, 8.801, 8.532], [2.381, 9.311, 2.915], [1.469, 7.356, 5.943], [8.82, 7.194, 4.931], [7.35, 5.166, 4.49], [0.007, 5.727, 2.18], [3.218, 6.216, 7.441], [3.796, 3.325, 7.598], [3.257, 9.486, 5.746], [0.791, 10.808, 5.244], [10.685, 3.411, 0.603], [10.588, 8.6, 3.151], [10.118, 1.245, 1.277], [6.609, 7.485, 10.453], [8.581, 5.622, 6.988], [8.581, 3.864, 2.812], [8.079, 6.967, 2.167], [3.122, 1.675, 5.381], [8.975, 5.848, 10.586], [8.736, 10.657, 6.223], [5.128, 5.096, 6.208], [6.399, 6.3, 8.042], [7.149, 9.481, 4.071], [10.195, 8.595, 6.577], [9.07, 2.318, 5.08], [1.272, 10.646, 0.911], [1.127, 1.798, 9.974], [5.685, 1.365, 8.834], [0.667, 2.796, 6.986], [2.847, 8.425, 0.571], [5.138, 3.398, 3.737], [0.29, 10.71, 7.747], [5.015, 7.359, 4.986], [2.243, 6.497, 3.448], [7.308, 1.549, 3.016], [4.369, 3.563, 10.329], [5.369, 0.9, 1.082], [0.284, 6.294, 8.424], [10.058, 10.584, 10.038], [8.162, 9.713, 1.197], [6.592, 3.974, 9.095]], "Sc": [[4.764, 7.561, 0.461], [7.106, 1.08, 7.22]], "Zr": [[9.263, 9.85, 8.234], [5.922, 2.27, 10.565], [8.456, 7.733, 0.428], [9.629, 2.022, 10.075], [9.126, 9.254, 4.685], [9.396, 2.042, 3.042], [1.401, 10.56, 9.653], [4.816, 4.919, 8.37], [1.273, 4.619, 3.495], [2.714, 0.165, 4.234], [10.354, 6.507, 6.422], [6.587, 10.566, 2.337]]}}, "run_times": ["melt and quench on the learned potential PET-MAD-S 1.6 (with VASP's single points, to correct its pressure), 6 runs (98 to 101 atoms): 8,132 to 14,380 s each on 4 vCPUs (AMD EPYC).", "r²SCAN+rVV10 relaxation in VASP, 6 runs (98 to 101 atoms): 309 to 1,161 s each on 16 vCPUs (AMD EPYC, Intel Xeon).", "r²SCAN response to a field in VASP, 4 runs (98 to 101 atoms): 1,836 to 2,621 s each on 16 vCPUs (AMD EPYC).", "r²SCAN+rVV10 force constants in VASP, 4 runs (98 to 101 atoms): 528 to 753 s each on 16 vCPUs (AMD EPYC, Intel Xeon).", "r²SCAN+rVV10 elastic constants in VASP, 6 runs (98 to 101 atoms): 804 to 3,508 s each on 16 vCPUs (AMD EPYC, Intel Xeon).", "HSE06 levels in VASP, 4 runs (98 to 101 atoms): 198 to 894 s each on 16 vCPUs (AMD EPYC, Intel Xeon).", "r²SCAN optical spectrum in VASP, 4 runs (98 to 101 atoms): 954 to 1,308 s each on 16 vCPUs (AMD EPYC)."]}